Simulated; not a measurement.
{"formula": "Bi2CmO4I", "space_group": "P4/mmm", "property": "refractive index and optical absorption", "method": {"name": "r²SCAN by independent particles, moved to HSE06's gap, without excitons, local fields, phonons or spin–orbit coupling", "program": "dft", "known_error": "In our test on PbTe, whose gap spin–orbit coupling nearly closes, this method falsely made it a solar cell of 28% efficiency."}, "notes": ["Spin–orbit coupling, which is left out, may change the gap and this spectrum.", "The onsets share the error of HSE06's gap. We have no test on such magnets, and in our tests on four magnetic dioxides of actinides HSE06 missed the measured gap by 0.3 eV on average.", "The remaining notes are on the crystal's structure and ground state.", "Nearly all the compounds of Cm from which the hull is built are copies of like elements' compounds, so a missing competing phase is likelier than usual.", "The ground state's two gaps alone don't show whether spin–orbit coupling has inverted the bands.", "With spin–orbit coupling a gap in r²SCAN is usually too narrow, unless the bands are inverted, so it needn't be nearer the real one than the gap without.", "r²SCAN can choose the wrong magnetic order, or give one to a crystal that really has none."], "caution": "Some of these results are doubtful; see the notes after them.", "values": {"refractive_index_at_long_wavelengths": 2.37, "electronic_permittivity": 5.6, "refractive_index_at_589_nm": 2.47, "refractive_index_at_589_nm_by_polarisation": {"across c": 2.51, "along c": 2.39}, "birefringence_at_long_wavelengths": 0.104, "birefringence_at_589_nm": 0.121, "abbe_number": null, "onset_of_direct_absorption_at_1_per_μm_eV": 3.2, "onset_above_band_gap_eV": 1.13, "onset_of_direct_absorption_at_10_per_μm_eV": 3.87, "direct_absorption_at_589_nm_per_μm": 0, "efficiency_of_an_ideal_solar_cell_0.5_μm_thick_by_direct_absorption_percent": 2.1}, "structure": {"cell": {"a": 3.965, "c": 9.748}, "sites": [["Bi", "2g", 0, 0, 0.2582], ["Cm", "1c", 0.5, 0.5, 0], ["O", "4i", 0, 0.5, 0.1487], ["I", "1d", 0.5, 0.5, 0.5]], "relaxed_in": "r²SCAN", "starting_structure": "a guess, made by putting other elements into another crystal's structure, with its cell estimated from like compounds, by learned potentials and a fit to DFT's volumes"}, "ground_state": {"method": "r²SCAN", "program": "dft", "energy_above_hull_meV_per_atom": 0, "magnetic_order": "antiferromagnetic"}, "notes_on_the_results": {"notes": ["Spin–orbit coupling takes much of r²SCAN's gap, so this spectrum, which lacks it, may be far from the real one.", "Every transition is moved up by 1.12 eV, which makes the least direct gap 2.11 eV, as in HSE06. The band gap in HSE06 is 2.07 eV, and without phonons nothing is absorbed between the two.", "The transition across r²SCAN's least direct gap is forbidden or nearly so: its Kane energy 2|p|²/m is under 0.01 eV. The first transition at that point whose mean Kane energy is 1 eV or more lies 1.09 eV higher.", "Direct absorption that is under 1 per μm, but can still matter in a thick piece, begins at the least direct gap of 2.11 eV.", "The polarisations' onsets lie close together: their spread, from where one reaches 1 per μm to where all do, is 0.08 eV.", "Up to 9 eV, the mean ε₂, smoothed by 0.1 eV, has a peak of 11 at 6.7 eV.", "The mean index rises by 0.0911 from 656 to 486 nm, for an Abbe number of 16.2, which doesn't count, since the crystal absorbs at or near those wavelengths.", "Sunlight (AM1.5G) offers 13.1 mA/cm² above the band gap of 2.07 eV, of which a film 500 nm thick on a mirror, with no reflection at its front, absorbs 1.3. With only the radiative loss of a perfect absorber with that gap, a film's efficiency would be 2.1%. That is as uncertain as the absorption near the edge.", "The shift exceeds the gap that it corrects, so the strength of the absorption near the edge is uncertain. Where that absorption is strong, the index is uncertain too, even at long wavelengths. In a magnet one shift for all transitions is crude, and those within an ion's own shell, which colour many such crystals, are missing. With Bi and Cm, spin–orbit coupling could lower the edge by anything from almost nothing to about 1.2 eV, and no value from this spectrum is corrected for that. If p, d or f levels of Bi, Cm and I form a band edge, spin–orbit coupling mixes them, which can brighten a weak or forbidden transition, though not one that parity forbids. r²SCAN misplaces the f levels of Cm, so the transitions from or to them are unreliable.", "The remaining notes are on the crystal's structure and ground state.", "At its size, the gap in r²SCAN is typically 20 to 40% too narrow, by our tests, and can be under half the real one."]}, "run_times": {"this_property": ["HSE06 single point with band energies (16 atoms, 32 k-points, bands at 1 k-point, spin-polarised): 35 min on 16 vCPUs (Intel Xeon).", "r²SCAN single point with independent-particle optics, 2 runs (16 atoms, 128 k-points, spin-polarised): 3.2 min (1 k-point for the optics, 47 empty bands) and 30 min (84 empty bands, k·p interpolation between the k-points) on 4 vCPUs (Intel Xeon).", "Together these used 12 vCPU-hours."]}}